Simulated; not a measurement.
{"formula": "Cd2TeSe", "space_group": "I-42d", "property": "point defect", "of": {"defect": "F on Te's site"}, "method": {"name": "r²SCAN+rVV10 supercell at one k-point, searched from several starting structures in PBEsol, corrected for its size, and set against HSE06's band edges", "program": "VASP 6.6.1, with our DFT code for the band edges and the permittivity, and pydefect 0.10.1 for the correction", "known_error": "Twenty donors' levels were 0.15 eV from measured ones on average, but the seven deeper than 0.1 eV were 0.4 off and the worst 1.4; formation energies were 0.5 eV off for Schottky and Frenkel pairs, nearly all in halides, and a like calculation of neutral oxygen vacancies was 0.8 eV off."}, "notes": ["Charges from +1 to −1 were calculated, in a supercell of 48 atoms whose images lie 11.8 Å apart. There, at one mean-value k-point, away from Γ, VASP relaxed nine defect structures with PBEsol, and then, with r²SCAN+rVV10, the best at each charge that the defect held. A relaxation stops, often at its first step in the second functional, once it is predicted to gain under 4 meV more in the first or 8 meV in the second, and that gain is counted. One that runs out of steps may have up to 50 meV left. The size correction (after Kumagai and Oba) uses a static permittivity of 10.3.", "F₂ is taken as no richer than at 1000 K and 1 bar, and all else is at 0 K.", "Only the nearest neighbours are listed, so longer bonds may be left out.", "The remaining notes are on the crystal's structure and ground state.", "Without spin–orbit coupling, a narrow gap in r²SCAN+rVV10 of a compound of Sb, Te, Hg or Tl can be too wide as well as too narrow.", "With spin–orbit coupling a gap in r²SCAN+rVV10 is usually too narrow, so it needn't be nearer the real one than the gap without."], "values": {"host_band_gap_eV": 1.47, "stable_charges": [1, -1], "transition_levels": [{"charges": "+1/-1", "above_valence_band_eV": 1.29, "below_conduction_band_eV": 0.18}], "formation_energy_with_fermi_level_at_valence_band_top_eV": {"+1": 0.33, "-1": 2.9}, "formation_energy_with_fermi_level_in_mid_gap_eV": 1.06, "growth_for_these_energies": {"favours_the_defect": "most", "chemical_potentials_from_elements_at_0_K_eV": {"F": -3.79, "Te": -1.03}, "in_equilibrium_with": ["the phases into which the crystal would decompose, in its place", "elemental Cd", "solid CdSe from the Materials Project", "solid CdF₂ from the Materials Project"]}}, "structure": {"cell": {"a": 6.308, "c": 12.609}, "sites": [["Cd", "8d", 0.2721, 0.25, 0.125], ["Te", "4a", 0, 0, 0], ["Se", "4b", 0, 0, 0.5]], "relaxed_in": "r²SCAN+rVV10", "starting_structure": "a calculated one from the Alexandria database"}, "ground_state": {"method": "r²SCAN+rVV10", "program": "our DFT code", "energy_above_hull_meV_per_atom": 7, "magnetic_order": "none"}, "notes_on_the_results": {"notes": ["Aligned by the mean electrostatic potential, HSE06's valence-band top lies 0.23 eV below r²SCAN+rVV10's, and its conduction-band bottom 0.21 eV above r²SCAN+rVV10's, whose gap is 1.03 eV with the supercell's settings. These values leave out spin–orbit coupling, which narrows the ground state's gap by 0.19 eV. Unless it is said below, a deep level stays put while those edges move, so its depth changes by that edge's shift.", "The level (+1/−1) takes more than one electron at once (negative U), and there the charge 0 lies 0.17 eV higher by a hydrogen-like estimate.", "At a charge of +1, it has 3 Cd at 2.30 to 2.74 Å, where Te had 4 Cd at 2.81 Å (of which 1 Cd is now 4.09 Å away), and lies 0.7 Å off the site. At a charge of −1, it has 3 Cd at 2.22 to 2.86 Å, where Te had 4 Cd at 2.81 Å (of which 1 Cd is now 3.15 Å away), and lies 1.2 Å off the site, and 2 Cd atoms have moved 0.8 to 1.0 Å towards the defect's site.", "These energies put the crystal 7 meV per atom above its competing phases of other formulas, which is within the functional's error, so it is taken as level with them, which narrows the chemical potentials' range or fixes them."]}, "run_times": {"this_property": ["Our DFT code, r²SCAN single point, 2 runs (8 atoms): 8 s (36 k-points) and 12 s (147 k-points) on 4 vCPUs (AMD EPYC).", "Our DFT code, r²SCAN single point with band energies, 3 runs (8 atoms): from 8 s (75 k-points, bands at 4 k-points) to 13 s (36 k-points, bands at 39 k-points) on 4 vCPUs (AMD EPYC), summing to 30 s.", "Our DFT code, HSE06 single point (8 atoms, 75 k-points): 37 s on 16 vCPUs (AMD EPYC).", "Our DFT code, r²SCAN DFPT Γ-point phonons, permittivity and Born charges with their ground state (8 atoms, 5×5×5 k-mesh, 7×7×7 k-mesh for the density and further k-points of its own for the field's response): 2.1 min on 16 vCPUs (AMD EPYC).", "pydefect, finite-size charge corrections, 8 runs: 2 to 3 s each on 4 vCPUs, summing to 17 s.", "Its runs, timed or not, include those on the perfect crystal, and any on an element, but not those behind its hull of competing phases."]}}